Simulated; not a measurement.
{"formula": "Ho3AlC", "space_group": "Pm-3m", "property": "electron–phonon coupling and superconductivity", "method": {"name": "An attempt at harmonic phonons and their coupling to the electrons by linear response in r²SCAN, without spin–orbit coupling, and then at the isotropic Eliashberg equations, with an assumed μ* of 0.13, the conventional value (arXiv:cond-mat/9604124), which we take at the phonons' root mean square energy", "program": "our DFT code"}, "notes": ["Our DFT code relaxed the crystal again in r²SCAN, where its volume is the same. Linear response gave its harmonic phonons and their coupling to the electrons, on a mesh that stands for a supercell 15 Å wide. The electrons' smearing of 0.4 eV, with which the phonons were calculated, can hide a weak charge-density wave. For the sums over the Fermi surface, the phonons and their coupling were interpolated onto a much denser mesh.", "The 4f moments of Ho, which would break the pairs and could remove any transition, are left out.", "The remaining notes are on the crystal's structure and ground state.", "Ho is calculated as trivalent, with its 4f electrons held in the core, so their moment and levels are left out. Its PAW file is pslibrary's, regenerated with an added f projector that was set by agreement with VASP."], "caution": "Some of these results are doubtful; see the notes after them.", "values": {"electron_phonon_coupling_lambda": null, "superconducting_temperature_without_4f_moments_K": null}, "structure": {"cell": {"a": 4.839}, "sites": [["Ho", "3c", 0, 0.5, 0.5], ["Al", "1a", 0, 0, 0], ["C", "1b", 0.5, 0.5, 0.5]], "relaxed_in": "r²SCAN", "starting_structure": "a calculated one from the Materials Project"}, "ground_state": {"method": "r²SCAN", "program": "our DFT code", "energy_above_hull_meV_per_atom": 0, "magnetic_order_without_4f_moments": "none"}, "notes_on_the_results": {"notes": ["No value is given. It is a semimetal or a poor metal, with a plasma energy of 0.7 eV in r²SCAN, whose few carriers depend too much on the functional and the mesh.", "The run's numbers follow all the same. They may be far off.", "Coupling: λ = 0.05, with 0.09 states per eV per atom at r²SCAN's Fermi level. The density of states is averaged over much less than 0.1 eV, and a mean over that range differs from it. The phonons that couple have a logarithmic mean of 18.6 meV and a root mean square of 29.8 meV, so λ⟨ω²⟩ = 47 meV². That product goes inversely as the mass of the atoms that move, so it weighs light atoms most, and compares the strength of scattering only between crystals of like masses. The highest phonon is 65.5 meV.", "Phonons under 21.5 meV give half of λ. By wavevector, the 4% of the zone that couples most strongly gives half. The three lowest of the 15 branches give 14%. By the atoms that move, Ho gives 0.02, Al gives 0.01 and C gives 0.02.", "Transition: the isotropic Eliashberg equations give none down to 0.1 K with an assumed repulsion of μ* = 0.13, or even 0.10.", "The coupling makes the electrons 1 + λ = 1.05 times as heavy, and with that their heat capacity over the temperature is γ = 1.11 mJ/(mol K²) per formula unit. The bands alone give a plasma energy of E = 0.7 eV and a Fermi speed of v = 0.23 × 10⁶ m/s, in the mean over directions. With no isotropic transition, no gap, penetration depth or coherence length is given.", "With an eighth of the points on the mesh for the Fermi surface, λ comes out 3% lower. The density of states on the mesh for the Fermi surface is 6% below the converged one, so λ is probably about as much too low. The figure that is given for the states at the Fermi level is the converged one, and not the mesh's. The phonons' own mesh wasn't refined. The phonons were calculated directly at none of the wavevectors that would double the primitive cell, so an instability there could be missed.", "The remaining notes are on the crystal's structure and ground state.", "The ground state's bands, in r²SCAN, touch or overlap only slightly, and that functional can close a real gap."], "on_the_method": {"known_error": "In our tests on 39 superconductors it gave 0.3 to 5.5 times the measured transition temperature, and typically 1.3 times, on 20 its λ was typically 1.5 times the value inferred from experiment, and a few metals that hardly superconduct, or don't, got transitions of up to 12 K, but no crystal in those tests has 4f moments. Those runs had passed the checks that this one failed."}}, "run_times": {"this_property": ["Our DFT code, r²SCAN single point, 2 runs (5 atoms): 8 s (5×5×5 k-mesh) and 9 s (864 k-points) on 4 vCPUs (Intel Xeon).", "Our DFT code, r²SCAN relaxation (5 atoms, 500 k-points, 2 steps): 10 s on 4 vCPUs (Intel Xeon).", "Our DFT code, r²SCAN DFPT electron–phonon coupling with its ground state, Boltzmann resistivity and Eliashberg equations (5 atoms, 9×9×9 k-mesh, 3×3×3 q-mesh, 20×20×20 fine k- and q-mesh): 6.4 min on 32 vCPUs (Intel Xeon).", "Together these used 3.4 vCPU-hours."]}}